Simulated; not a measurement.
{"subject": "A step of wet etching: the Si–O bond of Si(CH₃)(OH)₂–OSiH₃, attacked in water by H₃PO₄, with 2 further water molecules", "context": "The cluster is a free molecule that stands for one site of a low-k organosilicate, with no lattice to hold it. The etchant is met in hot phosphoric acid. Clusters and etchants are crossed systematically, so this needn't be a workable etch, and one step's rate isn't a film's etch rate.", "cluster_smiles": "C[Si:1](O)(O)[O:2][SiH3]", "etchant_smiles": "[OH:3]P(O)(O)=O", "numbered_atoms": "1 is the centre, 2 leaves it, and 3 or an atom like it attacks. Protons on N, O, S and halogens are free to move, so the names are of the starting forms.", "total_charge": 0, "method": {"search": "A learned potential (OrbMol-v2), with a correction for the solvent that we fitted to DFT, searched at random for the complexes, intermediates and saddles, with protons passing directly or by way of the other molecules. It kept only paths on which the named etchant breaks the named bond, though a water may bind the centre too, and which leave the cluster's other bonds whole. So an attack by another of the molecules, on another bond or on a capping group may be faster. Most of that search ran on a quicker network that we taught to copy the potential, which then refined the lowest. All structures are closed shells, so no path by way of radicals, or of the solid's own electrons and holes, was searched.", "structures_and_vibrations": "B3LYP-D4 in PySCF, in a C-PCM continuum of water with SMD's radii (but at least 2 Å for metals), then converged the lowest candidates, followed each saddle downhill to both its ends by relaxations in short steps, and gave the vibrations, by differences of its forces. Its basis is def2-SVP on H to F, and def2-TZVP on heavier atoms without the main groups' f functions, with diffuse functions on N, chalcogens and halogens. Every structure, vibration and energy here is from DFT or beyond. ", "energies": "Final energies are single points by PySCF, in the def2-TZVPD basis with density fitting, in SMD's continuum of water at 25 °C, with SMD18's radii for Br and I and at least 2 Å for each metal. Elements past Kr have def2's scalar-relativistic core potentials, and there is no other relativity, no spin–orbit coupling and no counterpoise correction. The second continuum is C-PCM, with 1.2 times the van der Waals radii (1.32 Å for H, and at least 2.4 Å for metals) and no surface tensions. The values in a vacuum are on the same structures. There most ions with two or more negative charges don't bind their last electrons, which only the basis holds in. CCSD(T) is a composite estimate of its basis limit in a vacuum, with ωB97M-V's solvation energy added: Hartree–Fock in quadruple zeta, MP2's correlation extrapolated from triple and quadruple zeta (both by PySCF), and Psi4's DLPNO-CCSD(T) less its local MP2 in triple zeta, with its normal cut-offs, but for a tight one on pairs and looser ones on triples. The bases are jun-cc-pV(n+d)Z for H, B to F and Al to Cl, cc-pwCVnZ for the d block, and aug-cc-pwCVnZ less its highest diffuse shell for the heavier p block, with core potentials from Cu on. The d block's outer cores and the heavier p block's d shells are correlated, and other cores are frozen. On 14 small reactions of ours, the local approximation was 0.014 eV (0.6% of their mean size) from canonical CCSD(T) on average, and at most 0.04 eV (3%), and bound every complex a little too weakly.", "charges_and_bond_orders": "Charges, Wiberg's bond orders (both in intrinsic atomic orbitals) and frontier levels are ωB97M-V's in SMD. Atoms are numbered by their lines in that point's own structure, and angles are in degrees.", "free_energies": "A free energy adds to each method's energy the zero-point and thermal terms of a rigid rotor and harmonic oscillator, with Grimme's free-rotor entropy for soft modes, at 1 mol/L. Each state is the lowest arrangement that was found for it, with no symmetry number or entropy of conformers, so values are for one bond. Changes of conformer and of hydrogen bonds, the moves of protons away from an intermediate's centre or within the reactants' and products' complexes, and a metal's uptake of water are all taken to be fast.", "barriers_and_rates": "The barrier is the largest rise in free energy along the path, from the separate reactants, their complex, or any intermediate that is reached before that rise's top. B3LYP-D4, with estimated thermal terms, judges which minima off the path are so reached. But where such a minimum seemed deep enough to raise the barrier, and its way in lay within about 30 kJ/mol of that top, ωB97M-V at 25 °C settles it for all methods. Every method's barrier is along the path that is lowest by ωB97M-V, which needn't be its own lowest. Rates are Eyring's, with no tunnelling or recrossing. The continuum is that of pure water at 25 °C at every temperature, which is a rough stand-in for a hot or concentrated bath, and its own entropy is counted in the energy. Bringing molecules together costs a gas's entropy here, so a barrier from the separate reactants probably grows too fast with temperature, by roughly 15 kJ/mol in 100 K, and these rates give no reliable activation energy."}, "known_errors": "These calculations missed their check against measurements, in every method. On 31 measured rates of molecules in water, ωB97M-V's barriers are 13 kJ/mol (17%) off on average, which is over a hundredfold in rate. It orders 49 of 53 clearly different pairs of molecules' rates rightly, but its differences are about as far off as the measured ones are large. Against 19 etch rates of Si, Ge and their compounds, each taken as one site's barrier, it's 27 kJ/mol (30%) off, and orders only 16 of 21 clear pairs rightly, so it doesn't predict selectivities. Its 22 activation energies are 30 kJ/mol (51%) too low on average. No molecule tested an oxidation, fluoride's attack on Si, or any bond of Si or Ge but Si–O, and nothing tested HfO₂, ZrO₂, a low-k film or any III–V compound but AlN. For Si–O bonds, ωB97M-V's barriers are 13 kJ/mol (19%) too high on average for four methylsiloxanes with H₃O⁺ and OH⁻, but 30 (30%) too low against six etch rates of silica. In our own tests, three new searches in place of the one, with an earlier and less thorough way of following them up, moved 102 barriers by 4 kJ/mol (6%) on average, 13 of them by over 10, and by at most 26. Converging and vibrating the structures again in a triple-zeta basis on every atom moved 21 smaller cases' barriers by 1.2 kJ/mol (1.4%) on average, and by at most 4. The forces leave out the grid's response. Adding it, on a finer grid, moved 34 structures' free energies by 0.3 kJ/mol on average (0.4% of a typical barrier), and by at most 3.", "separate_reactants": {"about": "The zero of every level is the cluster alone at 1 mol/L, and the etchant together with its waters at 1 mol/L, each in the continuum. The etchant's waters are arranged as in a further search, for forms with fewer hydrogen bonds, whose softer vibrations lower the free energy. ", "cluster": {"centre": "Si2", "centre's_charge": 1.86, "centre's_neighbours": [{"atoms": "Si2–O5", "group": "O(Si), which leaves", "length_ang": 1.635, "bond_order": 0.72, "charge": -1.02, "hydrogen_bonds_accepted": 0}, {"atoms": "Si2–C1", "group": "CH₃", "length_ang": 1.839, "bond_order": 0.8, "charge": -0.94, "angle_from_the_leaving_atom": 112}, {"atoms": "Si2–O3", "group": "OH", "length_ang": 1.648, "bond_order": 0.75, "charge": -0.91, "hydrogen_bonds_accepted": 0, "angle_from_the_leaving_atom": 110}, {"atoms": "Si2–O4", "group": "OH", "length_ang": 1.653, "bond_order": 0.74, "charge": -0.92, "hydrogen_bonds_accepted": 0, "angle_from_the_leaving_atom": 104}], "highest_filled_eV": -10.98, "lowest_empty_eV": 0.73}, "etchant_with_its_waters": {"molecules": "H₃PO₄ + 2 H₂O", "highest_filled_eV": -11.094}}, "mechanism": "associative: the centre takes a new group, and the bond breaks afterwards", "lowest_path_found": [{"point": "the reactants' complex", "molecules": "Si₂CH₈O₃ + H₃PO₄ + 2 H₂O", "free_energy_at_25_C_kJ_per_mol": {"ωB97M-V": 18.0, "PBE0-D3(BJ)": 11.1, "r²SCAN-D4": 10.2, "LC-ωPBE-D3(BJ)": 18.2, "ωB97M-V in C-PCM": 14.8}, "energy_without_thermal_terms_by_ωB97M-V_kJ_per_mol": -55.2, "centre": "Si2", "centre's_charge": 1.83, "centre's_neighbours": [{"atoms": "Si2–O5", "group": "O(Si), which leaves", "length_ang": 1.631, "bond_order": 0.74, "charge": -1.01, "hydrogen_bonds_accepted": 0}, {"atoms": "Si2–C1", "group": "CH₃", "length_ang": 1.836, "bond_order": 0.82, "charge": -0.93, "angle_from_the_leaving_atom": 112}, {"atoms": "Si2–O3", "group": "OH", "length_ang": 1.664, "bond_order": 0.7, "charge": -0.88, "hydrogen_bonds_accepted": 1, "angle_from_the_leaving_atom": 104}, {"atoms": "Si2–O4", "group": "OH", "length_ang": 1.651, "bond_order": 0.75, "charge": -0.91, "hydrogen_bonds_accepted": 1, "angle_from_the_leaving_atom": 110}]}, {"point": "saddle 1", "what": "Between the two ends of its descents, Si2–O11 forms.", "unstable_mode_per_cm": "118i", "that_mode_mostly_changes": ["Si2–O11"], "free_energy_at_25_C_kJ_per_mol": {"ωB97M-V": 68.5, "PBE0-D3(BJ)": 70.0, "r²SCAN-D4": 68.1, "LC-ωPBE-D3(BJ)": 69.5, "ωB97M-V in C-PCM": 73.8}, "energy_without_thermal_terms_by_ωB97M-V_kJ_per_mol": 5.1, "centre": "Si2", "centre's_charge": 1.81, "centre's_neighbours": [{"atoms": "Si2–O5", "group": "O(Si), which leaves", "length_ang": 1.633, "bond_order": 0.73, "charge": -1.01, "hydrogen_bonds_accepted": 0}, {"atoms": "Si2–C1", "group": "CH₃", "length_ang": 1.847, "bond_order": 0.81, "charge": -0.92, "angle_from_the_leaving_atom": 120}, {"atoms": "Si2–O3", "group": "OH₂", "length_ang": 1.781, "bond_order": 0.5, "charge": -0.72, "hydrogen_bonds_accepted": 0, "angle_from_the_leaving_atom": 93}, {"atoms": "Si2–O4", "group": "OH", "length_ang": 1.636, "bond_order": 0.8, "charge": -0.92, "hydrogen_bonds_accepted": 0, "angle_from_the_leaving_atom": 117}, {"atoms": "Si2–O11", "group": "O(P)", "length_ang": 2.37, "bond_order": 0.18, "charge": -1.03, "hydrogen_bonds_accepted": 0, "angle_from_the_leaving_atom": 81}], "other_imaginary_modes_counted_as_real_per_cm": ["36i"]}, {"point": "intermediate 1", "what": "an adduct", "molecules": "Si₂CH₁₁PO₇ + 2 H₂O", "free_energy_at_25_C_kJ_per_mol": {"ωB97M-V": 59.0, "PBE0-D3(BJ)": 61.5, "r²SCAN-D4": 60.8, "LC-ωPBE-D3(BJ)": 60.4, "ωB97M-V in C-PCM": 62.1}, "energy_without_thermal_terms_by_ωB97M-V_kJ_per_mol": -16.2, "centre": "Si2", "centre's_charge": 1.78, "centre's_neighbours": [{"atoms": "Si2–O5", "group": "O(Si), which leaves", "length_ang": 1.644, "bond_order": 0.72, "charge": -1.01, "hydrogen_bonds_accepted": 0}, {"atoms": "Si2–C1", "group": "CH₃", "length_ang": 1.85, "bond_order": 0.82, "charge": -0.91, "angle_from_the_leaving_atom": 122}, {"atoms": "Si2–O3", "group": "OH₂", "length_ang": 2.072, "bond_order": 0.31, "charge": -0.71, "hydrogen_bonds_accepted": 0, "angle_from_the_leaving_atom": 82}, {"atoms": "Si2–O4", "group": "OH", "length_ang": 1.679, "bond_order": 0.69, "charge": -0.86, "hydrogen_bonds_accepted": 2, "angle_from_the_leaving_atom": 117}, {"atoms": "Si2–O11", "group": "O(P)", "length_ang": 1.782, "bond_order": 0.51, "charge": -0.97, "hydrogen_bonds_accepted": 0, "angle_from_the_leaving_atom": 93}]}, {"point": "saddle 2", "what": "Between the two ends of its descents, Si2–O5 breaks, H23 moves from O9 to O5, H26 moves from O12 to O10 and H28 moves from O3 to O12.", "unstable_mode_per_cm": "457i", "that_mode_mostly_changes": ["O9–H23", "O5–H23"], "free_energy_at_25_C_kJ_per_mol": {"ωB97M-V": 83.8, "PBE0-D3(BJ)": 78.0, "r²SCAN-D4": 75.4, "LC-ωPBE-D3(BJ)": 79.8, "ωB97M-V in C-PCM": 82.7}, "energy_without_thermal_terms_by_ωB97M-V_kJ_per_mol": 17.0, "centre": "Si2", "centre's_charge": 1.78, "centre's_neighbours": [{"atoms": "Si2–O5", "group": "OH(Si), which leaves", "length_ang": 1.931, "bond_order": 0.4, "charge": -0.89, "hydrogen_bonds_accepted": 0}, {"atoms": "Si2–C1", "group": "CH₃", "length_ang": 1.851, "bond_order": 0.82, "charge": -0.92, "angle_from_the_leaving_atom": 93}, {"atoms": "Si2–O3", "group": "OH₂", "length_ang": 1.862, "bond_order": 0.43, "charge": -0.71, "hydrogen_bonds_accepted": 0, "angle_from_the_leaving_atom": 172}, {"atoms": "Si2–O4", "group": "OH", "length_ang": 1.658, "bond_order": 0.76, "charge": -0.9, "hydrogen_bonds_accepted": 0, "angle_from_the_leaving_atom": 90}, {"atoms": "Si2–O11", "group": "O(P)", "length_ang": 1.683, "bond_order": 0.65, "charge": -0.98, "hydrogen_bonds_accepted": 0, "angle_from_the_leaving_atom": 87}], "other_changing_bonds": [{"atoms": "O5–H23", "length_ang": 1.143, "bond_order": 0.48}, {"atoms": "O9–H23", "length_ang": 1.285, "bond_order": 0.34}]}, {"point": "the products' complex", "molecules": "SiCH₇PO₆ + SiH₄O + 2 H₂O", "free_energy_at_25_C_kJ_per_mol": {"ωB97M-V": 24.7, "PBE0-D3(BJ)": 16.9, "r²SCAN-D4": 17.8, "LC-ωPBE-D3(BJ)": 25.1, "ωB97M-V in C-PCM": 22.2}, "energy_without_thermal_terms_by_ωB97M-V_kJ_per_mol": -48.4, "centre": "Si2", "centre's_charge": 1.86, "centre's_neighbours": [{"atoms": "Si2–O5", "group": "OH(Si), which leaves", "length_ang": 3.551, "bond_order": 0, "charge": -0.9, "hydrogen_bonds_accepted": 1}, {"atoms": "Si2–C1", "group": "CH₃", "length_ang": 1.834, "bond_order": 0.81, "charge": -0.94}, {"atoms": "Si2–O3", "group": "OH", "length_ang": 1.649, "bond_order": 0.74, "charge": -0.88, "hydrogen_bonds_accepted": 1}, {"atoms": "Si2–O4", "group": "OH", "length_ang": 1.633, "bond_order": 0.78, "charge": -0.93, "hydrogen_bonds_accepted": 0}, {"atoms": "Si2–O11", "group": "O(P)", "length_ang": 1.669, "bond_order": 0.65, "charge": -0.97, "hydrogen_bonds_accepted": 0}]}], "barrier": {"at_25_C_kJ_per_mol": {"ωB97M-V": 83.8, "PBE0-D3(BJ)": 78.0, "r²SCAN-D4": 75.4, "LC-ωPBE-D3(BJ)": 79.8, "ωB97M-V in C-PCM": 82.7}, "range_over_the_methods_kJ_per_mol": 8.4, "that_range_as_percent_of_ωB97M-V's_barrier": 10, "by_ωB97M-V_it_runs": "from the separate reactants to saddle 2", "its_parts_by_ωB97M-V_kJ_per_mol": {"energy_in_a_vacuum": -7.5, "the_continuum": 24.5, "zero_point_energy": 6.4, "thermal_enthalpy": -4.4, "minus_T_times_entropy": 64.8}, "the_same_rise_by_the_structures'_B3LYP-D4_kJ_per_mol": 79.6}, "rates": [{"celsius": 25, "barrier_by_ωB97M-V_kJ_per_mol": 83.8, "log10_of_the_rate_per_second_with_1_mol_per_L_of_etchant": {"ωB97M-V": -1.9, "PBE0-D3(BJ)": -0.9, "r²SCAN-D4": -0.4, "LC-ωPBE-D3(BJ)": -1.2, "ωB97M-V in C-PCM": -1.7}, "log10_of_the_dilute_rate_constant_from_the_separate_reactants_by_ωB97M-V_L_per_mol_s": -1.9}, {"celsius": 80, "barrier_by_ωB97M-V_kJ_per_mol": 95.5, "log10_of_the_rate_per_second_with_1_mol_per_L_of_etchant": {"ωB97M-V": -1.3, "PBE0-D3(BJ)": -0.4, "r²SCAN-D4": 0.0, "LC-ωPBE-D3(BJ)": -0.7, "ωB97M-V in C-PCM": -1.1}}, {"celsius": 160, "barrier_by_ωB97M-V_kJ_per_mol": 112.4, "log10_of_the_rate_per_second_with_1_mol_per_L_of_etchant": {"ωB97M-V": -0.6, "PBE0-D3(BJ)": 0.1, "r²SCAN-D4": 0.4, "LC-ωPBE-D3(BJ)": -0.1, "ωB97M-V in C-PCM": -0.5}}], "another_path": {"mechanism": "associative: the centre takes a new group, and the bond breaks afterwards", "points": ["the reactants' complex", {"point": "saddle 3", "what": "Between the two ends of its descents, Si2–O11 forms and H26 moves from O9 to O12.", "unstable_mode_per_cm": "532i", "that_mode_mostly_changes": ["O9–H26", "O12–H26"], "free_energy_at_25_C_kJ_per_mol": {"ωB97M-V": 63.1, "PBE0-D3(BJ)": 56.0, "r²SCAN-D4": 52.0, "LC-ωPBE-D3(BJ)": 60.1, "ωB97M-V in C-PCM": 60.3}, "energy_without_thermal_terms_by_ωB97M-V_kJ_per_mol": -3.4, "note": "By ωB97M-V, with the thermal terms, it lies under a neighbouring minimum, and so is no barrier from that side.", "centre": "Si2", "centre's_charge": 1.78, "centre's_neighbours": [{"atoms": "Si2–O5", "group": "O(Si), which leaves", "length_ang": 1.734, "bond_order": 0.58, "charge": -1.04, "hydrogen_bonds_accepted": 0}, {"atoms": "Si2–C1", "group": "CH₃", "length_ang": 1.868, "bond_order": 0.78, "charge": -0.91, "angle_from_the_leaving_atom": 100}, {"atoms": "Si2–O3", "group": "OH", "length_ang": 1.697, "bond_order": 0.67, "charge": -0.86, "hydrogen_bonds_accepted": 1, "angle_from_the_leaving_atom": 93}, {"atoms": "Si2–O4", "group": "OH", "length_ang": 1.698, "bond_order": 0.67, "charge": -0.85, "hydrogen_bonds_accepted": 1, "angle_from_the_leaving_atom": 92}, {"atoms": "Si2–O11", "group": "O(P)", "length_ang": 1.954, "bond_order": 0.37, "charge": -0.99, "hydrogen_bonds_accepted": 0, "angle_from_the_leaving_atom": 174}], "other_changing_bonds": [{"atoms": "O9–H26", "length_ang": 1.236, "bond_order": 0.39}, {"atoms": "O12–H26", "length_ang": 1.181, "bond_order": 0.44}]}, {"point": "intermediate 2", "what": "an adduct", "molecules": "Si₂CH₁₀PO₇⁻ + H₃O⁺ + H₂O", "free_energy_at_25_C_kJ_per_mol": {"ωB97M-V": 70.6, "PBE0-D3(BJ)": 63.8, "r²SCAN-D4": 60.6, "LC-ωPBE-D3(BJ)": 67.5, "ωB97M-V in C-PCM": 71.3}, "energy_without_thermal_terms_by_ωB97M-V_kJ_per_mol": -2.8, "centre": "Si2", "centre's_charge": 1.78, "centre's_neighbours": [{"atoms": "Si2–O5", "group": "O(Si), which leaves", "length_ang": 1.74, "bond_order": 0.58, "charge": -1.04, "hydrogen_bonds_accepted": 0}, {"atoms": "Si2–C1", "group": "CH₃", "length_ang": 1.868, "bond_order": 0.78, "charge": -0.91, "angle_from_the_leaving_atom": 100}, {"atoms": "Si2–O3", "group": "OH", "length_ang": 1.698, "bond_order": 0.67, "charge": -0.86, "hydrogen_bonds_accepted": 1, "angle_from_the_leaving_atom": 92}, {"atoms": "Si2–O4", "group": "OH", "length_ang": 1.709, "bond_order": 0.64, "charge": -0.83, "hydrogen_bonds_accepted": 1, "angle_from_the_leaving_atom": 90}, {"atoms": "Si2–O11", "group": "O(P)", "length_ang": 1.912, "bond_order": 0.4, "charge": -0.99, "hydrogen_bonds_accepted": 0, "angle_from_the_leaving_atom": 173}]}, {"point": "saddle 4", "what": "Between the two ends of its descents, Si2–O5 breaks and H24 moves from O12 to O5.", "unstable_mode_per_cm": "592i", "that_mode_mostly_changes": ["O5–H24", "O12–H24"], "free_energy_at_25_C_kJ_per_mol": {"ωB97M-V": 85.8, "PBE0-D3(BJ)": 81.4, "r²SCAN-D4": 76.9, "LC-ωPBE-D3(BJ)": 82.5, "ωB97M-V in C-PCM": 92.7}, "energy_without_thermal_terms_by_ωB97M-V_kJ_per_mol": 11.1, "centre": "Si2", "centre's_charge": 1.76, "centre's_neighbours": [{"atoms": "Si2–O5", "group": "O(Si), which leaves", "length_ang": 1.91, "bond_order": 0.41, "charge": -0.92, "hydrogen_bonds_accepted": 1}, {"atoms": "Si2–C1", "group": "CH₃", "length_ang": 1.855, "bond_order": 0.81, "charge": -0.92, "angle_from_the_leaving_atom": 94}, {"atoms": "Si2–O3", "group": "OH", "length_ang": 1.69, "bond_order": 0.69, "charge": -0.86, "hydrogen_bonds_accepted": 1, "angle_from_the_leaving_atom": 88}, {"atoms": "Si2–O4", "group": "OH", "length_ang": 1.686, "bond_order": 0.7, "charge": -0.87, "hydrogen_bonds_accepted": 1, "angle_from_the_leaving_atom": 88}, {"atoms": "Si2–O11", "group": "O(P)", "length_ang": 1.826, "bond_order": 0.48, "charge": -0.99, "hydrogen_bonds_accepted": 0, "angle_from_the_leaving_atom": 170}], "other_changing_bonds": [{"atoms": "O5–H24", "length_ang": 1.235, "bond_order": 0.39}, {"atoms": "O12–H24", "length_ang": 1.188, "bond_order": 0.44}]}, "the products' complex"], "barrier_at_25_C_kJ_per_mol": {"ωB97M-V": 85.8, "PBE0-D3(BJ)": 81.4, "r²SCAN-D4": 76.9, "LC-ωPBE-D3(BJ)": 82.5, "ωB97M-V in C-PCM": 92.7}}, "net_reaction": {"about": "That bond's reaction with the neutral reagent, between separate molecules in the continuum with no explicit water, each at 1 mol/L but for water, which is pure. Against eight measured equilibria, ωB97M-V's net reactions are 28 kJ/mol (109%) too favourable for the four in which HF replaces a borate's OH, and 6 (47%) off on average for the rest.", "smiles": "C[Si](O)(O)O[SiH3] + O=P(O)(O)O >> C[Si](O)(O)OP(=O)(O)O + O[SiH3]", "free_energy_at_25_C_kJ_per_mol": {"ωB97M-V": 5.0, "PBE0-D3(BJ)": 4.6, "r²SCAN-D4": 5.5, "LC-ωPBE-D3(BJ)": 4.6, "CCSD(T)": 5.8, "ωB97M-V in C-PCM": 3.8}, "energy_without_thermal_terms_by_ωB97M-V_kJ_per_mol": 1.0}, "other_saddles_or_held_points": {"about": "These are the structures' own B3LYP-D4 energies, with no thermal terms, above the reactants' complex. None is on the paths above.", "list": [{"between": ["intermediate 1", "an adduct"], "is_a_saddle": true, "energy_kJ_per_mol": 79.9, "changing_bonds_ang": ["O–H 1.14", "O–H 1.30"]}, {"between": ["the products' complex", "an adduct"], "is_a_saddle": true, "energy_kJ_per_mol": 80.5, "changing_bonds_ang": ["Si–O 2.24", "O–H 1.04", "O–H 1.51"]}]}, "starts_in_the_search": 9847, "series": ["Si–OSiH₃, with OH or CH₃ on the centre, in which what changes is the number of CH₃ groups on the centre", "Si(OH)₂R–OSiH₃, in which what changes is the group R on the centre", "Si(CH₃)(OH)₂–OSiH₃ with each etchant"], "structures_ang": {"the separate cluster": ["C -0.397 -0.706 -1.971", "Si 0.187 -0.639 -0.228", "O 1.637 -1.423 -0.179", "O -0.876 -1.294 0.856", "O 0.368 0.902 0.288", "Si 0.000 2.008 1.450", "H -0.552 -1.749 -2.290", "H -1.351 -0.166 -2.078", "H 0.341 -0.245 -2.646", "H 2.095 -1.509 0.671", "H -1.137 -2.221 0.750", "H 0.542 1.575 2.761", "H 0.614 3.298 1.059", "H -1.471 2.168 1.558"], "the reactants' complex": ["C 0.039 -2.319 2.211", "Si -0.448 -0.895 1.160", "O 0.760 0.243 1.042", "O -0.819 -1.445 -0.353", "O -1.712 -0.070 1.777", "Si -2.920 1.034 1.597", "O 0.808 1.054 -2.854", "P -0.302 1.691 -1.960", "O -0.622 2.997 -2.789", "O 0.353 2.233 -0.632", "O -1.468 0.804 -1.701", "O 3.146 -0.643 0.095", "O 1.508 -1.276 -2.068", "H 0.289 -1.983 3.229", "H 0.923 -2.822 1.786", "H -0.778 -3.055 2.276", "H 1.658 -0.074 0.763", "H -1.165 -0.733 -0.950", "H -3.877 0.581 0.560", "H -2.360 2.352 1.217", "H -3.618 1.149 2.899", "H 1.106 0.106 -2.564", "H 3.830 0.034 -0.031", "H 0.511 1.520 0.065", "H -1.337 3.550 -2.426", "H 3.581 -1.361 0.582", "H 2.191 -1.113 -1.377", "H 0.723 -1.560 -1.555"], "saddle 1": ["C -1.882 0.894 0.491", "Si -0.485 -0.138 -0.137", "O -1.392 -1.242 -1.200", "O 0.495 0.464 -1.300", "O 0.112 -1.352 0.778", "Si 1.267 -1.644 1.918", "O 2.170 2.365 -0.336", "P 1.789 2.197 1.103", "O 1.196 3.555 1.726", "O 3.158 1.944 1.904", "O 0.773 1.138 1.415", "O -2.767 -0.264 -3.145", "O -0.272 -3.430 -1.964", "H -1.634 1.962 0.427", "H -2.081 0.656 1.548", "H -2.802 0.707 -0.084", "H -1.940 -0.854 -1.969", "H 1.139 1.176 -1.057", "H 0.902 -1.080 3.236", "H 1.329 -3.122 2.047", "H 2.598 -1.159 1.491", "H -3.625 0.079 -2.844", "H 1.754 4.338 1.582", "H 3.040 1.784 2.856", "H -0.244 -4.076 -1.238", "H -2.317 0.501 -3.538", "H 0.658 -3.289 -2.206", "H -0.940 -2.107 -1.504"], "intermediate 1": ["C -1.368 2.195 0.802", "Si -0.466 0.636 0.385", "O -1.746 -0.403 1.639", "O -1.007 -0.360 -0.855", "O 0.677 0.008 1.387", "Si 2.317 -0.166 1.361", "O 0.561 0.261 -2.927", "P 0.988 1.600 -2.185", "O 2.356 1.994 -2.577", "O -0.114 2.696 -2.558", "O 0.749 1.386 -0.681", "O -1.053 -2.950 1.725", "O 0.286 -2.956 -0.681", "H -1.626 2.727 -0.127", "H -2.281 2.044 1.393", "H -0.689 2.851 1.373", "H -2.702 -0.338 1.484", "H -1.845 -0.830 -0.730", "H 2.756 -0.857 0.125", "H 2.676 -0.993 2.537", "H 2.994 1.148 1.463", "H -0.166 -0.186 -2.424", "H -0.497 -3.038 0.911", "H -0.086 3.001 -3.482", "H -0.452 -3.127 2.465", "H -1.522 -1.383 1.718", "H 1.254 -2.911 -0.635", "H 0.004 -2.049 -0.909"], "saddle 2": ["C 1.594 0.255 1.448", "Si 0.120 0.077 0.342", "O 0.015 -1.770 0.550", "O -1.440 0.203 0.889", "O 0.109 1.955 -0.109", "Si 0.658 3.358 0.617", "O 0.799 0.188 -3.730", "P -0.347 0.272 -2.625", "O -0.709 1.735 -2.363", "O -1.435 -0.652 -3.046", "O 0.350 -0.236 -1.295", "O -1.595 -2.751 -1.270", "O -0.505 -2.602 2.982", "H 1.830 -0.678 1.977", "H 1.428 1.040 2.204", "H 2.473 0.546 0.852", "H -0.199 -2.119 1.470", "H -1.810 1.098 0.902", "H 0.104 4.486 -0.165", "H 2.138 3.398 0.600", "H 0.169 3.394 2.013", "H 1.530 0.818 -3.605", "H -0.296 2.007 -1.177", "H -1.249 -3.552 -1.694", "H -0.096 -3.457 3.194", "H -1.581 -2.056 -1.975", "H -1.454 -2.736 3.135", "H -0.599 -2.220 -0.120"], "the products' complex": ["C 2.120 1.631 0.679", "Si 1.043 0.162 0.904", "O 1.871 -1.263 0.953", "O 0.070 0.234 2.213", "O -1.983 1.898 1.564", "Si -1.863 3.542 1.373", "O -1.173 -0.653 -2.494", "P -1.304 -0.532 -0.943", "O -2.431 0.350 -0.558", "O -1.478 -1.966 -0.325", "O 0.099 -0.005 -0.462", "O 0.698 -2.299 -3.162", "O 0.776 -3.288 -0.572", "H 1.510 2.547 0.640", "H 2.699 1.555 -0.254", "H 2.824 1.722 1.522", "H 2.588 -1.395 1.591", "H -0.684 0.873 2.158", "H -1.337 4.069 2.653", "H -3.190 4.140 1.084", "H -0.933 3.879 0.266", "H -0.447 -1.299 -2.822", "H -2.242 1.350 0.771", "H 0.415 -2.972 -3.802", "H -0.681 -2.580 -0.420", "H 0.825 -2.782 -2.312", "H 0.888 -4.200 -0.262", "H 1.320 -2.716 0.018"], "saddle 3": ["C 0.294 -1.032 1.652", "Si 0.806 0.182 0.328", "O -0.021 1.657 0.191", "O 1.754 -0.333 -0.984", "O 2.176 0.916 1.098", "Si 2.888 1.130 2.543", "O -1.916 1.483 -1.530", "P -1.687 -0.067 -1.746", "O -1.284 -0.353 -3.187", "O -3.074 -0.765 -1.536", "O -0.675 -0.541 -0.721", "O 1.053 -0.926 -3.394", "O -3.853 -0.671 0.951", "H 0.290 -2.055 1.243", "H 0.944 -1.022 2.539", "H -0.736 -0.813 1.975", "H 0.477 2.418 0.523", "H 2.688 -0.098 -0.868", "H 3.519 -0.125 3.036", "H 3.949 2.162 2.412", "H 1.917 1.585 3.575", "H -1.234 1.806 -0.858", "H -4.258 0.179 1.185", "H -3.417 -0.713 -0.583", "H 1.391 -0.737 -2.449", "H -0.099 -0.666 -3.343", "H -3.049 -0.719 1.495", "H 1.156 -1.880 -3.548"], "intermediate 2": ["C 0.294 -1.056 1.620", "Si 0.766 0.184 0.304", "O -0.055 1.667 0.211", "O 1.737 -0.301 -1.015", "O 2.148 0.912 1.070", "Si 2.861 1.122 2.516", "O -1.936 1.506 -1.534", "P -1.696 -0.043 -1.773", "O -1.301 -0.322 -3.201", "O -3.076 -0.753 -1.522", "O -0.680 -0.510 -0.737", "O 1.089 -0.970 -3.343", "O -3.828 -0.646 0.985", "H 0.270 -2.070 1.192", "H 0.969 -1.067 2.488", "H -0.725 -0.837 1.979", "H 0.449 2.419 0.554", "H 2.669 -0.062 -0.895", "H 3.509 -0.128 2.998", "H 3.908 2.169 2.393", "H 1.886 1.556 3.555", "H -1.269 1.824 -0.849", "H -4.194 0.221 1.227", "H -3.399 -0.695 -0.565", "H 1.405 -0.731 -2.370", "H 0.051 -0.723 -3.357", "H -3.027 -0.734 1.527", "H 1.174 -1.934 -3.457"], "saddle 4": ["C -1.578 -2.154 0.536", "Si -0.451 -0.811 -0.072", "O -1.057 0.398 -1.085", "O 1.170 -0.781 0.390", "O -0.808 0.354 1.400", "Si -1.712 0.216 2.792", "O 2.527 -1.231 -1.861", "P 1.128 -1.257 -2.619", "O 0.790 0.277 -2.934", "O 1.227 -2.070 -3.847", "O 0.068 -1.697 -1.581", "O 0.443 2.403 1.072", "O 2.011 2.243 -1.012", "H -1.259 -2.513 1.528", "H -2.610 -1.781 0.631", "H -1.587 -3.012 -0.149", "H -0.018 0.552 -2.411", "H 1.375 -0.321 1.216", "H -1.537 1.484 3.537", "H -1.230 -0.921 3.610", "H -3.142 0.017 2.461", "H 2.363 -1.006 -0.908", "H 1.731 1.605 -1.696", "H -0.186 1.410 1.247", "H -1.430 1.181 -0.655", "H -0.167 3.141 0.904", "H 2.897 1.951 -0.746", "H 1.041 2.324 0.254"]}, "run_times": ["search by a learned potential (OrbMol-v2) plus a model of solvation (28 atoms): 692 s on 32 vCPUs (Intel Xeon).", "convergence of saddles, with the descents to their ends, by B3LYP-D4 in C-PCM water, in PySCF, 8 runs (28 atoms): 120 to 4,058 s each on 16 vCPUs (AMD EPYC).", "relaxation of the lowest candidates by B3LYP-D4 in C-PCM water, in PySCF, 4 runs (28 atoms): 426 to 570 s each on 16 vCPUs (AMD EPYC, Intel Xeon).", "vibrations by B3LYP-D4 in C-PCM water, in PySCF, 8 runs (28 atoms): 573 to 768 s each on 32 vCPUs (AMD EPYC).", "def2-TZVPD single points in PySCF, in four functionals in SMD water, and in ωB97M-V also in C-PCM and a vacuum, 10 runs (28 atoms): 524 to 1,198 s each on 8 vCPUs (AMD EPYC, Intel Xeon).", "search by a learned potential (OrbMol-v2) plus a model of solvation, 3 runs (14 to 16 atoms): 89 to 445 s each on 16 vCPUs (AMD EPYC, Intel Xeon).", "relaxation of the lowest candidates by B3LYP-D4 in C-PCM water, in PySCF, 4 runs (6 to 14 atoms): 17 to 193 s each on 4 vCPUs (AMD EPYC).", "vibrations by B3LYP-D4 in C-PCM water, in PySCF, 3 runs (6 to 14 atoms): 21 to 393 s each on 4 vCPUs (AMD EPYC).", "vibrations by B3LYP-D4 in C-PCM water, in PySCF, 2 runs (14 to 16 atoms): 88 to 161 s each on 16 vCPUs (AMD EPYC).", "search by a learned potential (OrbMol-v2) plus a model of solvation, 2 runs (6 to 8 atoms): 18 to 161 s each on 4 vCPUs (AMD EPYC).", "relaxation of the lowest candidates by B3LYP-D4 in C-PCM water, in PySCF (16 atoms): 241 s on 8 vCPUs (AMD EPYC).", "def2-TZVPD single points in PySCF, in four functionals in SMD water, and in ωB97M-V also in C-PCM and a vacuum, 5 runs (6 to 16 atoms): 39 to 360 s each on 4 vCPUs (AMD EPYC, Intel Xeon)."]}